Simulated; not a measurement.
{"formula": "Mn4Co11Ge5", "space_group": "R-3m", "property": "magnetocrystalline anisotropy and orbital moments", "method": {"name": "r²SCAN with spin–orbit coupling, in the projected form, by second variation, summed by tetrahedra", "program": "dft", "known_error": "On 20 ferromagnetic metals in our tests, given their measured structures and orders, it had the measured easy direction for 16 and the anisotropy constant within a factor of two for 10, but another order can reverse its sign. r²SCAN has no unique form for spins that can tilt. On 60 random magnets with small cells, in the DFT code but with smearing, older PAW data and coarser k-meshes, the spin–orbit part in its multicollinear form, which we trust less, differed from the projected form's by a median of 21%, and had the other sign for 6. In the projected form, second variation came within 10% of self-consistent runs for 56 of the 58 of those that had both."}, "notes": ["The anisotropy is for 0 K, and includes the dipolar energy. We haven't tested the orbital moments against measurements.", "An element's sites are numbered as they come in the structure.", "The remaining notes are on the crystal's structure and ground state.", "r²SCAN puts the magnetic metals Cr, Fe and Co too low in energy beside many of their compounds, so one that has been made can seem unstable, most of all where that element is among its competing phases.", "r²SCAN can give a metal moments that are too large, or that the real one lacks, and can choose the wrong order."], "structure": {"cell": {"a": 4.024, "c": 49.3}, "sites": [["Mn", "6c", 0, 0, 0.1999], ["Mn", "6c", 0, 0, 0.4], ["Co", "3a", 0, 0, 0], ["Co", "6c", 0, 0, 0.0487], ["Co", "6c", 0, 0, 0.1501], ["Co", "6c", 0, 0, 0.2499], ["Co", "6c", 0, 0, 0.3489], ["Co", "6c", 0, 0, 0.45], ["Ge", "3b", 0, 0, 0.5], ["Ge", "6c", 0, 0, 0.1001], ["Ge", "6c", 0, 0, 0.2989]], "relaxed_in": "r²SCAN", "starting_structure": "a calculated one from the Materials Project"}, "values": {"anisotropy_constant_MJ_per_m3": -0.19, "anisotropy_energy_meV_per_magnetic_atom": -0.018, "easy_plane_at_right_angles_to": "c", "direction_is_clear_of_the_k_point_error": true, "field_that_turns_it_out_of_the_plane_T": 0.35, "spin_magnetisation_T": 1.32, "orbital_moments_μB": {"spins along c": {"Mn1": 0.017, "Mn2": 0.016, "Co1": 0.102, "Co2": 0.032, "Co3": 0.024, "Co4": 0.028, "Co5": 0.037, "Co6": 0.025}, "spins along a": {"Mn1": 0.017, "Mn2": 0.016, "Co1": 0.101, "Co2": 0.033, "Co3": 0.023, "Co4": 0.027, "Co5": 0.047, "Co6": 0.026}}}, "ground_state": {"method": "r²SCAN", "program": "dft", "energy_above_hull_meV_per_atom": 3, "magnetic_order": "ferromagnetic"}, "notes_on_the_results": {"notes": ["Spin–orbit coupling is added to the collinear state by second variation. In r²SCAN the spin moments within atomic spheres are Mn1 3.19, Mn2 3.30, Co1 2.15, Co2 1.28, Co3 1.05, Co4 1.13, Co5 1.49, Co6 1.09, Ge1 −0.04, Ge2 −0.04 μB. The magnetic atoms are taken to be those of Mn1, Mn2, Co1, Co2, Co3, Co4, Co5 and Co6.", "The spins lie in the plane at right angles to c. Along c they cost 0.0178 meV per magnetic atom more, so K = −0.185 MJ/m³, to within about 0.020 from the k-points and how they are summed.", "In meV per magnetic atom, the energy along a less that along c is made of −0.0218 from spin–orbit coupling in second variation with smearing, +0.0038 from removing the smearing and +0.0002 from the dipolar fields between the atoms (without a sample's shape). Half the change in each element's spin–orbit energy is Mn −0.0020, Co −0.0179, Ge −0.0014. That splits what two elements cause together equally between them, and would add up to the first part if second order were exact.", "Orbital moments are means over a site's atoms, projected on orthogonalised (Löwdin) atomic orbitals, in second variation, and positive where parallel to the atom's spin.", "As a magnet it has no easy axis, and so no magnetic hardness.", "The dipolar part is summed over the spin density of the run without spin–orbit coupling. It leaves out each atom's field on itself, taking an atom to be all the points that lie nearest to it. With touching spheres as the atoms, it would be +0.0003 meV per magnetic atom, in place of +0.0002.", "In its projected form, r²SCAN sees the spin density only along the direction that is being tested, so a tilt of the spins away from that direction has no exchange field.", "By the DFT code's own check, the state without spin–orbit coupling may be unstable. No lower one was sought, and it could have another anisotropy.", "The finest k-mesh has 1,568 points. The directions' energies are summed on it by tetrahedra, which have no smearing but converge more slowly with the k-mesh. The density, the spin and orbital moments and the elements' shares have a Gaussian smearing of 0.1 eV. The PAW data and the cutoff, of 561 eV, are the defaults of the DFT code."]}, "run_times": {"this_property": ["r²SCAN single point (20 atoms, 196 k-points, spin-polarised): 72 s on 8 vCPUs (Intel Xeon).", "NumPy and SciPy, dipolar sum over the spin density: 16 s on 8 vCPUs (Intel Xeon).", "r²SCAN single point with force-theorem magnetic anisotropy, continued from the converged state, 2 runs (20 atoms, 196 k-points, spin-polarised): 7.6 min and 11 min (1,568-point k-mesh for the non-self-consistent bands) on 8 vCPUs (Intel Xeon).", "Together these used 2.7 vCPU-hours."]}}